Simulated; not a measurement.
{"formula": "Sr3Pb2SnSe6", "space_group": "C2/m", "property": "Bader charges", "method": {"name": "r²SCAN+rVV10, with Bader's analysis of the density", "program": "our DFT code", "known_error": "In our tests on over 100 crystals, our DFT code's and VASP's mean charges of an element differed by 0.01 e in the median, and by about 0.3 e at most, in perchlorates, where our DFT code's match a calculation with all the electrons."}, "notes": ["A Bader charge is not an oxidation state: in a salt it's usually smaller, and in an alloy it also counts how the atoms share the space.", "Our own script averages the atoms' charges, and gives any maximum of the density on a bond between two like atoms of a non-metal or metalloid to those atoms.", "The values leave out spin–orbit coupling.", "The remaining notes are on the crystal's structure and ground state.", "Without spin–orbit coupling, the gap in r²SCAN+rVV10 of a compound of Pb, Bi or Po can be far wider than the real one, as it is in PbTe and Bi₂Te₃.", "With spin–orbit coupling a gap in r²SCAN+rVV10 is usually too narrow, so it needn't be nearer the real one than the gap without."], "structure": {"cell": {"a": 19.089, "b": 4.369, "c": 8.761, "beta": 103.52}, "sites": [["Sr", "2a", 0, 0, 0], ["Sr", "4i", 0.3331, 0, 0.6668], ["Pb", "4i", 0.3341, 0, 0.1678], ["Sn", "2c", 0, 0, 0.5], ["Se", "4i", 0.1651, 0, 0.5818], ["Se", "4i", 0.1665, 0, 0.0832], ["Se", "4i", 0.4997, 0, 0.7459]], "relaxed_in": "r²SCAN+rVV10", "starting_structure": "a calculated one from the Alexandria database"}, "values": {"mean_charges_e": {"Sr": 1.49, "Pb": 0.98, "Sn": 0.97, "Se": -1.23}, "mean_basin_volumes_Å3": {"Sr": 19.4, "Pb": 25.9, "Sn": 24.7, "Se": 36.7}}, "ground_state": {"method": "r²SCAN+rVV10", "program": "our DFT code", "energy_above_hull_meV_per_atom": 42, "magnetic_order": "none"}, "run_times": {"this_property": ["Our DFT code, r²SCAN+rVV10 single point with Bader charges (12 atoms, 120 k-points): 19 s on 16 vCPUs (Intel Xeon)."]}}